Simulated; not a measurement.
{"material": "amorphous SiO₂/largely crystalline HfO₂ with an oxide layer of 50% Po and 50% Y, at 3.6×10¹⁴ cations/cm²", "family": "thinner and thicker dipole layers between amorphous silica and largely crystalline hafnia", "design": {"dopant": "Y", "codopant": "Po", "share": 50, "cations": 4}, "added_cations_1e14_per_cm2": {"Po": 1.81, "Y": 1.81}, "method": "Learned potentials made this structure. NEP89 quenched the two films, and PET-MAD relaxed them, and then, with every mass set to 25 u, melted the middle of the stack at 5000 K, held it at 3200 K for 4.5 ps, cooled it to 1400 K in 9 ps and then to 100 K, and relaxed it. r²SCAN at 500 eV (PAW, Γ point, dipole correction) then relaxed it for up to 12 steps, towards 0.12 eV/Å. Atoms tagged 0 stayed where the potentials put them, and those tagged 2 moved as one body. The undoped stacks' and crystalline oxides' values were calculated beforehand in the DFT code, with the same PAW files. A threshold shift is the vacuum step of a blank, which is the same stack with a layer of HfO₂, less this stack's. The blank's layer has as many cations as this one. What HSE06 adds to the blank is taken from a blank with eight. No cell was tested for whether bonds still join the silica to the hafnia.", "check_against_measurements": "At this dose the method failed its check. With La, Al and Y, mean shifts from the blank were 0.165 V off, where predicting no shift gives 0.166, though the three came out in the measured order. From the stack with no layer, which wasn't the check's zero, they were 0.05 V off. The measured values were interpolated or scaled from other doses, and the other elements and quantities are unchecked at this one. No measured shift was compared for Po. Measured with Y alone, in other stacks: −0.14 V for 0.1 nm of its oxide, and −0.22 V for 0.7 nm (Zheng et al., IEEE Transactions on Electron Devices, 2022).", "limits": "There is no silicon channel, gate metal or fixed charge, and the layer was put at the interface by hand. The potentials have no explicit long-range electrostatics. PET-MAD's energies favour large dipoles more than r²SCAN's do, so it probably exaggerates differences between layers. The slab's free faces can set its gap. The melt's height is fixed by an assumed volume for each oxide, which the added thickness mostly repeats.", "note": "This is one small glass. Its step scatters from glass to glass by 0.6 to 1.2 V, depending on the layer, so only the mean of many is a prediction. A state's shares are as the DFT code divides it among the atoms, and another division would give other shares.", "zero_of_the_shifts": "The blank only adds HfO₂ to HfO₂, which should shift nothing, yet its vacuum step lies 0.21 ± 0.05 V from that of the stack with no layer, for an unknown cause. So the zero of these shifts is unsure by about that much, and those from the blank were mostly more negative than the measured ones.", "threshold_shift_of_all_cells_V": {"mean": -0.517, "standard_error": 0.073, "cells": 127, "mean_from_the_stack_with_no_layer": -0.297}, "r2SCAN": {"vacuum_step_hafnia_less_silica_eV": -1.087, "slab_gap_eV": 3.508, "highest_filled_state_shares": {"Si": 0.01, "O": 0.95, "Hf": 0.02, "Po": 0.02, "Y": 0.01}, "lowest_empty_state_shares": {"Si": 0.02, "O": 0.48, "Hf": 0.07, "Po": 0.41, "Y": 0.01}, "threshold_shift_V": 0.399, "largest_force_left_eV_per_angstrom": 0.462, "dopants": {"Po": {"effective_coordination_number": 3.55, "oxygen_bond_angstrom": 2.06, "share_of_its_oxygens_on_Si": 0.29, "share_of_its_oxygens_on_Hf": 0.71}, "Y": {"effective_coordination_number": 5.17, "oxygen_bond_angstrom": 2.239, "share_of_its_oxygens_on_Si": 0.64, "share_of_its_oxygens_on_Hf": 0.45}}, "Si_O_Si_bridges": 43, "oxygens_on_one_Si": 10, "O_O_bonds": 0}, "structure_from_the_learned_potentials": {"cell_angstrom": [10.5, 10.5, 28.0], "elements": "Si O O O O O O O O O Si O Si O O Si Si Si O O O O Si O O O O O Si O O Si O O O Si Si O O O O O O O O Si O Si O O Si Si Si O Si Si Si Si O O Si O O Si O O O Si O O Si O O O Hf Hf Hf O O Hf Hf O O O O Hf O O O Hf O O Hf O O O Hf O O Hf Hf Hf O Hf O O O O Hf O Hf O O O Hf Hf O O O O Hf O Hf O Hf O O O O Hf O O O O O O O Hf O O O O Hf Hf Po Y O O O O O O O Y Po", "tags": "10111111100010110000100100100100111111000100100010111111100011001100011121121111111122221112121212122121122122222111212221212212122211211121122211111111111", "positions_angstrom": [[6.928, 2.178, 12.582], [1.604, 3.578, 8.651], [9.088, 1.645, 9.517], [10.135, 3.695, 10.506], [7.413, 2.222, 14.112], [8.158, 9.814, 9.989], [6.942, 0.549, 12.163], [5.3, 4.745, 10.47], [5.641, 9.472, 10.563], [5.848, 6.997, 9.014], [1.526, 3.075, 7.118], [8.261, 9.441, 5.386], [9.27, 2.403, 10.914], [1.726, 1.472, 7.052], [6.808, 5.764, 12.222], [2.077, 6.804, 10.891], [8.939, 3.014, 6.033], [4.393, 4.19, 7.06], [9.164, 0.213, 7.51], [5.529, 4.785, 6.001], [3.772, 0.81, 10.688], [5.599, 0.946, 6.215], [9.341, 0.075, 5.892], [10.299, 1.219, 14.682], [7.541, 5.536, 7.571], [2.897, 3.779, 6.454], [2.043, 2.671, 10.923], [0.413, 10.182, 5.63], [8.28, 0.438, 8.83], [9.967, 5.524, 15.261], [4.138, 5.215, 8.292], [7.196, 8.347, 6.019], [1.49, 5.274, 10.8], [9.336, 6.324, 12.333], [1.254, 0.116, 10.266], [0.461, 1.784, 13.324], [1.638, 9.233, 9.484], [5.64, 3.19, 12.535], [1.435, 9.415, 7.87], [3.192, 10.084, 5.982], [8.231, 4.339, 5.329], [9.916, 1.474, 12.06], [5.116, 2.912, 7.756], [6.744, 0.899, 8.545], [8.162, 6.72, 9.944], [7.1, 5.345, 6.011], [7.702, 2.66, 7.056], [7.386, 6.855, 8.515], [3.164, 8.988, 9.916], [7.171, 6.848, 5.331], [1.204, 3.807, 10.182], [4.743, 5.947, 9.555], [2.228, 1.093, 11.197], [7.862, 2.931, 11.491], [4.351, 10.044, 9.828], [7.998, 6.766, 11.611], [7.09, 9.688, 11.222], [1.708, 10.411, 6.614], [7.702, 8.119, 7.548], [9.097, 1.572, 5.241], [5.53, 4.754, 12.065], [7.517, 8.329, 11.999], [4.488, 10.1, 8.211], [6.295, 1.896, 7.353], [1.068, 7.797, 10.032], [2.027, 7.074, 12.481], [5.653, 8.899, 6.036], [4.717, 10.113, 6.602], [10.487, 3.394, 6.544], [4.221, 5.354, 12.842], [7.582, 8.08, 15.71], [3.587, 6.679, 10.361], [4.811, 5.92, 22.759], [1.411, 5.988, 18.866], [5.303, 5.937, 17.396], [6.25, 9.423, 21.232], [0.112, 2.31, 17.383], [6.756, 4.382, 16.906], [5.014, 5.856, 15.387], [7.981, 0.621, 18.674], [2.808, 7.743, 18.623], [2.039, 5.999, 15.03], [6.526, 2.469, 19.079], [7.586, 6.704, 14.883], [2.369, 5.922, 22.708], [0.999, 2.422, 21.227], [10.062, 9.422, 22.759], [5.135, 0.673, 20.941], [3.869, 5.949, 18.842], [5.231, 2.404, 17.532], [9.161, 2.368, 18.913], [10.384, 7.672, 20.944], [5.378, 9.566, 17.353], [5.136, 7.671, 20.945], [4.199, 0.719, 17.04], [10.385, 4.173, 20.943], [0.019, 9.338, 17.38], [2.369, 2.423, 22.7], [4.212, 4.109, 17.214], [8.916, 4.171, 22.336], [6.253, 2.422, 21.237], [8.011, 4.041, 18.606], [10.062, 5.922, 22.758], [8.321, 7.304, 18.784], [3.822, 9.498, 18.867], [5.135, 4.171, 20.944], [2.411, 0.67, 20.745], [9.223, 5.526, 18.807], [1.0, 5.923, 21.233], [2.369, 9.426, 22.705], [3.663, 4.17, 22.333], [7.62, 2.425, 22.715], [7.663, 4.168, 20.752], [8.958, 8.957, 15.652], [2.675, 4.184, 18.631], [0.727, 6.073, 16.797], [7.663, 0.677, 20.752], [9.364, 0.615, 17.121], [7.662, 7.672, 20.751], [4.81, 9.421, 22.756], [3.663, 0.67, 22.33], [9.028, 9.315, 18.816], [6.25, 5.921, 21.234], [9.82, 7.395, 17.4], [3.664, 7.67, 22.334], [7.62, 9.425, 22.705], [6.457, 9.65, 19.037], [2.413, 4.174, 20.746], [1.246, 9.383, 19.092], [8.914, 7.671, 22.335], [10.064, 2.421, 22.756], [10.384, 0.671, 20.941], [1.667, 7.936, 16.943], [1.286, 4.056, 17.108], [4.811, 2.419, 22.759], [3.806, 2.367, 18.945], [1.295, 2.416, 19.084], [2.676, 0.646, 18.632], [7.62, 5.923, 22.707], [9.016, 3.485, 16.669], [6.635, 5.861, 19.085], [2.412, 7.672, 20.75], [1.0, 9.422, 21.231], [8.916, 0.672, 22.335], [8.09, 4.653, 15.136], [8.246, 0.538, 15.205], [0.66, 3.375, 13.399], [7.056, 7.56, 17.219], [1.336, 0.627, 17.144], [6.426, 9.221, 15.465], [4.394, 7.788, 17.163], [6.762, 0.916, 17.022], [1.821, 0.956, 12.771], [0.571, 5.472, 13.238], [3.728, 6.809, 14.2]]}, "structure_after_r2SCAN": {"cell_angstrom": [10.5, 10.5, 28.0], "elements": "Si O O O O O O O O O Si O Si O O Si Si Si O O O O Si O O O O O Si O O Si O O O Si Si O O O O O O O O Si O Si O O Si Si Si O Si Si Si Si O O Si O O Si O O O Si O O Si O O O Hf Hf Hf O O Hf Hf O O O O Hf O O O Hf O O Hf O O O Hf O O Hf Hf Hf O Hf O O O O Hf O Hf O O O Hf Hf O O O O Hf O Hf O Hf O O O O Hf O O O O O O O Hf O O O O Hf Hf Po Y O O O O O O O Y Po", "tags": "10111111100010110000100100100100111111000100100010111111100011001100011121121111111122221112121212122121122122222111212221212212122211211121122211111111111", "positions_angstrom": [[7.026, 2.021, 12.621], [1.604, 3.578, 8.651], [9.082, 1.573, 9.638], [10.308, 3.535, 10.601], [7.463, 1.931, 14.169], [8.185, 9.726, 9.904], [7.066, 0.444, 12.085], [5.377, 4.659, 10.39], [5.705, 9.348, 10.554], [5.848, 6.997, 9.014], [1.526, 3.075, 7.118], [8.261, 9.441, 5.386], [9.426, 2.273, 11.033], [1.726, 1.472, 7.052], [6.901, 5.654, 12.122], [2.149, 6.854, 10.876], [8.939, 3.014, 6.033], [4.393, 4.19, 7.06], [9.164, 0.213, 7.51], [5.529, 4.785, 6.001], [3.99, 0.824, 10.634], [5.599, 0.946, 6.215], [9.341, 0.075, 5.892], [10.83, 1.268, 14.744], [7.541, 5.536, 7.571], [2.897, 3.779, 6.454], [2.328, 2.754, 10.866], [0.413, 10.182, 5.63], [8.28, 0.438, 8.83], [10.278, 5.282, 15.185], [4.138, 5.215, 8.292], [7.196, 8.347, 6.019], [1.522, 5.324, 10.75], [9.442, 6.222, 12.254], [1.424, 0.235, 10.205], [0.778, 1.791, 13.28], [1.703, 9.281, 9.481], [5.778, 3.074, 12.49], [1.435, 9.415, 7.87], [3.192, 10.084, 5.982], [8.231, 4.339, 5.329], [10.099, 1.322, 12.18], [5.116, 2.912, 7.756], [6.744, 0.899, 8.545], [8.214, 6.675, 9.899], [7.1, 5.345, 6.011], [7.702, 2.66, 7.056], [7.386, 6.855, 8.515], [3.216, 9.002, 9.954], [7.171, 6.848, 5.331], [1.331, 3.816, 10.2], [4.785, 5.905, 9.551], [2.468, 1.167, 11.11], [8.094, 2.85, 11.722], [4.455, 9.993, 9.818], [8.09, 6.667, 11.561], [7.172, 9.568, 11.171], [1.708, 10.411, 6.614], [7.702, 8.119, 7.548], [9.097, 1.572, 5.241], [5.635, 4.635, 11.986], [7.62, 8.228, 11.963], [4.488, 10.1, 8.211], [6.295, 1.896, 7.353], [1.12, 7.862, 10.047], [2.148, 7.122, 12.459], [5.653, 8.899, 6.036], [4.717, 10.113, 6.602], [10.487, 3.394, 6.544], [4.293, 5.234, 12.7], [7.861, 7.759, 15.241], [3.651, 6.667, 10.352], [5.508, 5.561, 22.475], [1.993, 5.619, 18.691], [5.84, 5.545, 17.087], [6.947, 9.064, 20.949], [0.692, 1.929, 16.952], [7.302, 4.032, 16.625], [5.277, 5.455, 15.156], [8.625, 0.258, 18.407], [3.45, 7.346, 18.378], [2.321, 5.698, 14.886], [7.208, 2.122, 18.752], [7.787, 6.243, 14.691], [3.066, 5.563, 22.424], [1.696, 2.063, 20.943], [10.758, 9.062, 22.475], [5.832, 0.314, 20.657], [4.472, 5.533, 18.563], [5.86, 2.026, 17.227], [9.826, 2.019, 18.575], [11.081, 7.313, 20.661], [5.98, 9.167, 17.106], [5.833, 7.312, 20.662], [4.809, 0.367, 16.78], [11.082, 3.814, 20.659], [0.737, 9.046, 17.29], [3.066, 2.063, 22.417], [4.773, 3.692, 16.927], [9.612, 3.811, 22.052], [6.949, 2.062, 20.954], [8.665, 3.699, 18.28], [10.758, 5.562, 22.475], [8.855, 7.079, 18.402], [4.466, 9.127, 18.597], [5.832, 3.811, 20.661], [3.108, 0.31, 20.462], [9.894, 5.261, 18.133], [1.697, 5.563, 20.949], [3.066, 9.066, 22.422], [4.36, 3.81, 22.049], [8.317, 2.065, 22.431], [8.36, 3.808, 20.468], [9.165, 8.64, 14.907], [3.251, 3.763, 18.336], [1.047, 5.729, 16.753], [8.36, 0.318, 20.468], [9.953, 0.141, 16.831], [8.359, 7.312, 20.467], [5.507, 9.062, 22.473], [4.36, 0.311, 22.047], [9.731, 9.001, 18.704], [6.946, 5.561, 20.951], [10.238, 7.317, 16.936], [4.361, 7.311, 22.05], [8.317, 9.066, 22.422], [7.143, 9.236, 18.785], [3.11, 3.814, 20.463], [1.946, 9.069, 18.862], [9.611, 7.312, 22.051], [10.76, 2.061, 22.472], [11.081, 0.312, 20.657], [2.199, 7.521, 16.804], [1.774, 3.71, 16.868], [5.507, 2.06, 22.476], [4.495, 2.01, 18.693], [1.972, 2.025, 18.763], [3.345, 0.32, 18.351], [8.317, 5.564, 22.424], [9.478, 3.03, 16.373], [7.327, 5.53, 18.764], [3.109, 7.312, 20.467], [1.697, 9.063, 20.947], [9.612, 0.312, 22.052], [8.548, 4.272, 14.874], [8.742, 0.246, 14.945], [0.82, 3.38, 13.254], [7.557, 7.413, 16.906], [1.975, 0.255, 16.858], [6.595, 8.809, 15.097], [4.935, 7.395, 16.905], [7.366, 0.444, 16.771], [2.114, 1.005, 12.692], [0.758, 5.51, 13.155], [3.977, 6.574, 14.178]]}, "run_times": ["melt and quench of 2 cells with the learned potential PET-MAD, 64 runs (155 atoms): 2,011 to 4,575 s each on 4 vCPUs (AMD EPYC, Intel Xeon).", "r²SCAN relaxation, 128 runs (155 atoms): 317 to 1,698 s each on 16 vCPUs (AMD EPYC, Intel Xeon).", "HSE06 single point, 4 runs (155 atoms): 602 to 861 s each on 16 vCPUs (AMD EPYC)."]}